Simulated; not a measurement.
{"formula": "Hf2(AsO4)2(SO4)", "space_group": "Cc", "property": "refractive index and optical absorption", "method": {"name": "r²SCAN by independent particles, moved to HSE06's gap, without excitons, local fields, phonons or spin–orbit coupling", "program": "dft", "known_error": "In our tests on 54 crystals with direct gaps over 1.2 eV, it missed the refractive index measured below the gap by 3% on average, while Abbe numbers were about a quarter too high, and absorption near the edge was often only half the measured."}, "notes": ["The onsets share the error of HSE06's gap. In our tests on 19 crystals other than halides to which it gave over 6 eV, HSE06 missed the measured gap, mostly an edge of absorption, by 0.65 eV on average, and was usually too narrow.", "The remaining notes are on the crystal's structure and ground state.", "The gap in r²SCAN is typically 20 to 30% too narrow, by our tests."], "structure": {"cell": {"a": 15.705, "b": 9.029, "c": 9.437, "beta": 124.31}, "sites": [["Hf", "4a", 0, 0.2501, 0], ["Hf", "4a", 0.2172, 0.2498, 0.6451], ["As", "4a", 0.1126, 0.037, 0.8248], ["As", "4a", 0.4696, 0.1077, 0.8232], ["S", "4a", 0.248, 0.3883, 0.3173], ["O", "4a", 0.039, 0.0668, 0.1501], ["O", "4a", 0.0359, 0.1429, 0.8518], ["O", "4a", 0.0721, 0.3274, 0.5059], ["O", "4a", 0.1608, 0.3192, 0.1597], ["O", "4a", 0.1929, 0.1435, 0.8051], ["O", "4a", 0.1862, 0.072, 0.4962], ["O", "4a", 0.2365, 0.3737, 0.4604], ["O", "4a", 0.2557, 0.4541, 0.7874], ["O", "4a", 0.3435, 0.3135, 0.3593], ["O", "4a", 0.369, 0.2072, 0.7838], ["O", "4a", 0.4558, 0.0724, 0.3436], ["O", "4a", 0.4836, 0.1273, 0.6616]], "relaxed_in": "r²SCAN", "starting_structure": "a guess, made by putting other elements into another crystal's structure, and relaxing or resizing it with learned potentials"}, "values": {"refractive_index_at_long_wavelengths": 1.64, "electronic_permittivity": 2.69, "refractive_index_at_589_nm": 1.66, "refractive_index_at_589_nm_by_polarisation": {"at 49° from a": 1.65, "at 14° from c": 1.66, "along b": 1.66}, "birefringence_at_long_wavelengths": 0.01, "birefringence_at_589_nm": 0.011, "abbe_number": 53, "onset_of_direct_absorption_at_1_per_μm_eV": 7.08, "onset_above_band_gap_eV": 0.22, "onset_of_direct_absorption_at_10_per_μm_eV": 7.34, "direct_absorption_at_589_nm_per_μm": 0, "efficiency_of_an_ideal_solar_cell_0.5_μm_thick_by_direct_absorption_percent": 0.0}, "ground_state": {"method": "r²SCAN", "program": "dft", "energy_above_hull_meV_per_atom": 0, "magnetic_order": "none"}, "notes_on_the_results": {"notes": ["Every transition is moved up by 1.23 eV, which makes the least direct gap 6.87 eV, as in HSE06. That is also its band gap.", "The transition across r²SCAN's least direct gap, at Γ, is forbidden or nearly so: its Kane energy 2|p|²/m is under 0.01 eV. The first transition at that point whose mean Kane energy is 1 eV or more lies 0.75 eV higher.", "The polarisations' onsets lie close together: their spread, from where one reaches 1 per μm to where all do, is 0.07 eV.", "Up to 14 eV, the mean ε₂, smoothed by 0.1 eV, has peaks of 4.1 at 8.3 eV and 3.4 at 11.8 eV."]}, "run_times": {"this_property": ["HSE06 single point with band energies (34 atoms, 2×2×2 k-mesh, bands at 2 k-points): 39 s on 16 vCPUs (AMD EPYC).", "r²SCAN single point with independent-particle optics (34 atoms, 3×3×3 k-mesh, 301 bands, k·p interpolation between the k-points): 68 s on 16 vCPUs (AMD EPYC).", "r²SCAN single point with independent-particle optics (34 atoms, 3×3×3 k-mesh, 1 k-point for the optics, 96 empty bands): 36 s on 16 vCPUs (AMD EPYC).", "Together these used 38 vCPU-minutes."]}}